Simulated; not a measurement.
{"formula": "Pu3As2N2", "space_group": "C2/m", "property": "band gap", "method": {"name": "HSE06, without phonons or spin–orbit coupling", "program": "dft", "known_error": "In our tests HSE06 left no gap in two magnets that are measured to have one of about 1 eV or more."}, "notes": ["The calculation keeps the crystal's symmetry, so it could miss a gap that needs orbitals or charges to order, or atoms to pair.", "The remaining notes are on the crystal's structure and ground state.", "A partly filled 5f shell has several states in r²SCAN, and a calculation can end in one that is up to 0.1 eV per atom above the lowest, with another gap and another ranking of the magnetic orders. In our tests, r²SCAN's volumes for metals with moments on plutonium ran from 6% too small to 10% too large.", "The ground state's moments on plutonium are the spins alone, without the orbital moments that spin–orbit coupling brings. The real moments on plutonium, and their order, may be quite different, and in many such metals they vanish.", "DFT can miss strong correlation in the 5f bands of plutonium, so the real states at the Fermi level may be quite different.", "r²SCAN can give a metal moments that are too large, or that the real one lacks, and can choose the wrong order."], "caution": "Some of these results are doubtful; see the notes after them.", "structure": {"cell": {"a": 12.026, "b": 3.876, "c": 6.899, "beta": 120.73}, "sites": [["Pu", "2a", 0, 0, 0], ["Pu", "4i", 0.1929, 0, 0.7455], ["As", "4i", 0.4411, 0, 0.6563], ["N", "4i", 0.1991, 0, 0.0856]], "relaxed_in": "r²SCAN", "starting_structure": "a calculated one from the Alexandria database"}, "values": {"band_gap_eV": 0.0}, "ground_state": {"method": "r²SCAN", "program": "dft", "energy_above_hull_meV_per_atom": 9, "band_gap_eV": 0.0, "band_gap_with_spin_orbit_eV": 0.0, "magnetic_order": "antiferromagnetic"}, "notes_on_the_results": {"notes": ["The bands touch, cross or nearly do, so any gap is under 0.05 eV.", "The band edges aren't followed once the gap has closed, so how far the bands overlap or have crossed is unknown.", "HSE06's state is the lower of two that were found with the d or f orbitals filled differently, by 29 meV per atom.", "The remaining notes are on the crystal's structure and ground state.", "Spin–orbit coupling takes the ground state's density of states at the Fermi level from 0.52 to 0.63 per eV per atom."]}, "run_times": {"this_property": ["HSE06 single point with band energies (14 atoms, 100 k-points, bands at 6 k-points, spin-polarised): 2.6 h on 16 vCPUs (Intel Xeon).", "HSE06 single point with band energies, 3 runs (14 atoms, 100 k-points, spin-polarised): from 65 min (bands at 14 k-points) to 71 min (bands at 6 k-points) on 32 vCPUs (Intel Xeon), summing to 3.4 h.", "PBEsol+U single point, 2 runs (14 atoms, 15 k-points, spin-polarised): 32 to 55 s each on 4 vCPUs (Intel Xeon).", "PBEsol+U search for the lowest filling of the orbitals (14 atoms, 15 k-points, spin-polarised, light settings): 2.5 min on 4 vCPUs (Intel Xeon).", "Together these used 152 vCPU-hours."]}}